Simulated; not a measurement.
{"formula": "ScZr2Ga2", "space_group": "P4/mbm", "property": "a calculation that gave no result", "of": {"calculation": "magnetocrystalline anisotropy", "settings": {"functional": "r2SCAN", "self-consistent": false}}, "method": {"name": "magnetocrystalline anisotropy, for the crystal as relaxed in r²SCAN", "program": "dft"}, "caution": "The crystal's structure or ground state is in some doubt; see the notes after the results.", "structure": {"cell": {"a": 7.249, "c": 3.811}, "sites": [["Sc", "2a", 0, 0, 0], ["Zr", "4h", 0.175, 0.675, 0.5], ["Ga", "4g", 0.3764, 0.8764, 0]], "relaxed_in": "r²SCAN", "starting_structure": "a calculated one from the Alexandria database"}, "ground_state": {"method": "r²SCAN", "program": "dft", "energy_above_hull_meV_per_atom": 9, "magnetic_order": "ferromagnetic"}, "notes_on_the_results": {"notes": ["The anisotropy is not settled, since the spins' response to spin–orbit coupling could not be solved.", "The remaining notes are on the crystal's structure and ground state.", "DFT often gives a metal weak moments that the real one lacks, so this one's may not be real."]}, "run_times": {"this_calculation": ["r²SCAN single point with force-theorem magnetic anisotropy, stopped by an error (10 atoms, 250 k-points, spin-polarised): 33 s on 16 vCPUs (AMD EPYC)."]}}